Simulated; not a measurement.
{"formula": "YMoN3", "space_group": "C2/c", "property": "shifts of the vibrations at Γ with pressure", "method": {"name": "harmonic modes at Γ, from force constants by perturbation theory in r²SCAN, in cells with 2% less and more volume, with the shape and atoms relaxed", "program": "The DFT code, with our own scripts for the modes and their slopes", "known_error": "In our tests on 14 insulators without moments, half of 62 measured slopes, all under 10 cm⁻¹ per GPa, were met within 0.4, and nine in ten within 1.1."}, "notes": ["A Grüneisen parameter is −d ln ν/d ln V, and a slope is that times the frequency over the bulk modulus, both at zero pressure and 0 K.", "In our tests, two codes' Grüneisen parameters differed by up to 0.15 for lines above 170 cm⁻¹, and mostly by up to 0.4 for those from 90 to 150, and none under 90 was compared. For a line near 90 cm⁻¹ that pressure softens fast, they were −5.9 and −4.4.", "Polar modes are taken at their transverse frequencies.", "The cell's angles change too, so the axes' changes needn't add up to the volume's.", "The remaining notes are on the crystal's structure and ground state.", "The gap in r²SCAN is typically 20 to 30% too narrow, by our tests."], "values": {"highest_mode_slope_cm-1_per_GPa": null, "highest_mode_gruneisen_parameter": null, "least_gruneisen_parameter_of_modes_from_50_cm-1": null, "modes": [{"frequency_cm-1": 75, "symmetry": "Bg", "allowed_in": "Raman", "gruneisen_parameter": -2.5, "slope_cm-1_per_GPa": -4.3, "kinetic_energy_and_motion": "Y 80%"}, {"frequency_cm-1": 88, "symmetry": "Bu", "allowed_in": "infrared", "gruneisen_parameter": null, "slope_cm-1_per_GPa": null, "kinetic_energy_and_motion": "Y 61%, Mo 21%, N 19%"}, {"frequency_cm-1": 89, "symmetry": "Bg", "allowed_in": "Raman", "gruneisen_parameter": -0.3, "slope_cm-1_per_GPa": -0.7, "kinetic_energy_and_motion": "Mo 48%, Y 36%, N 16%"}, {"frequency_cm-1": 96, "symmetry": "Ag", "allowed_in": "Raman", "gruneisen_parameter": null, "slope_cm-1_per_GPa": null, "kinetic_energy_and_motion": "Mo 58%, N 25%, Y 17%"}, {"frequency_cm-1": 127, "symmetry": "Bg", "allowed_in": "Raman", "gruneisen_parameter": 0.3, "slope_cm-1_per_GPa": 0.9, "kinetic_energy_and_motion": "Y 48%, N 30%, Mo 22%"}, {"frequency_cm-1": 130, "symmetry": "Ag", "allowed_in": "Raman", "gruneisen_parameter": 0.9, "slope_cm-1_per_GPa": 2.6, "kinetic_energy_and_motion": "Mo 44%, Y 42%"}, {"frequency_cm-1": 130, "symmetry": "Au", "allowed_in": "infrared", "gruneisen_parameter": -1.0, "slope_cm-1_per_GPa": -2.9, "kinetic_energy_and_motion": "Y 45%, N 28%, Mo 27%"}, {"frequency_cm-1": 133, "symmetry": "Bu", "allowed_in": "infrared", "gruneisen_parameter": null, "slope_cm-1_per_GPa": null, "kinetic_energy_and_motion": "Y 47%, N 28%, Mo 25%"}, {"frequency_cm-1": 149, "symmetry": "Ag", "allowed_in": "Raman", "gruneisen_parameter": -1.4, "slope_cm-1_per_GPa": -4.6, "kinetic_energy_and_motion": "Y 64%, N 20%, Mo 16%"}, {"frequency_cm-1": 160, "symmetry": "Bg", "allowed_in": "Raman", "gruneisen_parameter": 0.3, "slope_cm-1_per_GPa": 1.2, "kinetic_energy_and_motion": "Y 66%, Mo 21%"}, {"frequency_cm-1": 176, "symmetry": "Au", "allowed_in": "infrared", "gruneisen_parameter": -1.18, "slope_cm-1_per_GPa": -4.8, "kinetic_energy_and_motion": "Y 65%, Mo 25%"}, {"frequency_cm-1": 177, "symmetry": "Ag", "allowed_in": "Raman", "gruneisen_parameter": -0.02, "slope_cm-1_per_GPa": -0.1, "kinetic_energy_and_motion": "Mo 42%, N 33%, Y 25%"}, {"frequency_cm-1": 181, "symmetry": "Bu", "allowed_in": "infrared", "gruneisen_parameter": -0.2, "slope_cm-1_per_GPa": -0.8, "kinetic_energy_and_motion": "Y 87%"}, {"frequency_cm-1": 192, "symmetry": "Bg", "allowed_in": "Raman", "gruneisen_parameter": 0.44, "slope_cm-1_per_GPa": 1.9, "kinetic_energy_and_motion": "Y 71%, Mo 23%"}, {"frequency_cm-1": 192, "symmetry": "Bu", "allowed_in": "infrared", "gruneisen_parameter": -0.08, "slope_cm-1_per_GPa": -0.4, "kinetic_energy_and_motion": "Mo 43%, Y 37%, N 20%"}, {"frequency_cm-1": 220, "symmetry": "Bg", "allowed_in": "Raman", "gruneisen_parameter": 1.28, "slope_cm-1_per_GPa": 6.5, "kinetic_energy_and_motion": "Y 45%, N 36%, Mo 20%"}, {"frequency_cm-1": 222, "symmetry": "Ag", "allowed_in": "Raman", "gruneisen_parameter": 0.66, "slope_cm-1_per_GPa": 3.4, "kinetic_energy_and_motion": "Mo 63%, N 21%, Y 16%"}, {"frequency_cm-1": 223, "symmetry": "Au", "allowed_in": "infrared", "gruneisen_parameter": 0.87, "slope_cm-1_per_GPa": 4.4, "kinetic_energy_and_motion": "Mo 38%, Y 35%, N 27%"}, {"frequency_cm-1": 225, "symmetry": "Bu", "allowed_in": "infrared", "gruneisen_parameter": 1.31, "slope_cm-1_per_GPa": 6.8, "kinetic_energy_and_motion": "Y 39%, N 35%, Mo 26%"}, {"frequency_cm-1": 239, "symmetry": "Au", "allowed_in": "infrared", "gruneisen_parameter": -0.64, "slope_cm-1_per_GPa": -3.5, "kinetic_energy_and_motion": "Mo 55%, N 38%"}, {"frequency_cm-1": 244, "symmetry": "Ag", "allowed_in": "Raman", "gruneisen_parameter": null, "slope_cm-1_per_GPa": null, "kinetic_energy_and_motion": "N 60%, Y 30%"}, {"frequency_cm-1": 244, "symmetry": "Bu", "allowed_in": "infrared", "gruneisen_parameter": 0.03, "slope_cm-1_per_GPa": 0.2, "kinetic_energy_and_motion": "N 52%, Y 33%"}, {"frequency_cm-1": 246, "symmetry": "Bg", "allowed_in": "Raman", "gruneisen_parameter": 0.66, "slope_cm-1_per_GPa": 3.7, "kinetic_energy_and_motion": "Mo 39%, Y 33%, N 27%"}, {"frequency_cm-1": 280, "symmetry": "Bu", "allowed_in": "infrared", "gruneisen_parameter": 1.32, "slope_cm-1_per_GPa": 8.4, "kinetic_energy_and_motion": "N 89%"}, {"frequency_cm-1": 294, "symmetry": "Bg", "allowed_in": "Raman", "gruneisen_parameter": 0.07, "slope_cm-1_per_GPa": 0.5, "kinetic_energy_and_motion": "N 62%, Mo 30%"}, {"frequency_cm-1": 301, "symmetry": "Au", "allowed_in": "infrared", "gruneisen_parameter": 0.26, "slope_cm-1_per_GPa": 1.8, "kinetic_energy_and_motion": "N 67%, Mo 30%"}, {"frequency_cm-1": 303, "symmetry": "Ag", "allowed_in": "Raman", "gruneisen_parameter": 0.43, "slope_cm-1_per_GPa": 3.0, "kinetic_energy_and_motion": "N 96%"}, {"frequency_cm-1": 328, "symmetry": "Bg", "allowed_in": "Raman", "gruneisen_parameter": 0.46, "slope_cm-1_per_GPa": 3.5, "kinetic_energy_and_motion": "N 89%"}, {"frequency_cm-1": 341, "symmetry": "Au", "allowed_in": "infrared", "gruneisen_parameter": -0.05, "slope_cm-1_per_GPa": -0.4, "kinetic_energy_and_motion": "N 95%"}, {"frequency_cm-1": 378, "symmetry": "Bu", "allowed_in": "infrared", "gruneisen_parameter": 0.27, "slope_cm-1_per_GPa": 2.3, "kinetic_energy_and_motion": "N 93%"}, {"frequency_cm-1": 399, "symmetry": "Ag", "allowed_in": "Raman", "gruneisen_parameter": 0.51, "slope_cm-1_per_GPa": 4.7, "kinetic_energy_and_motion": "N 96%"}, {"frequency_cm-1": 399, "symmetry": "Bg", "allowed_in": "Raman", "gruneisen_parameter": 0.9, "slope_cm-1_per_GPa": 8.2, "kinetic_energy_and_motion": "N 92%"}, {"frequency_cm-1": 407, "symmetry": "Bu", "allowed_in": "infrared", "gruneisen_parameter": 1.09, "slope_cm-1_per_GPa": 10.1, "kinetic_energy_and_motion": "N 93%"}, {"frequency_cm-1": 417, "symmetry": "Au", "allowed_in": "infrared", "gruneisen_parameter": 1.32, "slope_cm-1_per_GPa": 12.6, "kinetic_energy_and_motion": "N 92%"}, {"frequency_cm-1": 425, "symmetry": "Bg", "allowed_in": "Raman", "gruneisen_parameter": 0.45, "slope_cm-1_per_GPa": 4.4, "kinetic_energy_and_motion": "N 97%"}, {"frequency_cm-1": 427, "symmetry": "Ag", "allowed_in": "Raman", "gruneisen_parameter": 0.6, "slope_cm-1_per_GPa": 5.9, "kinetic_energy_and_motion": "N 93%"}, {"frequency_cm-1": 438, "symmetry": "Bu", "allowed_in": "infrared", "gruneisen_parameter": 0.33, "slope_cm-1_per_GPa": 3.3, "kinetic_energy_and_motion": "N 90%"}, {"frequency_cm-1": 446, "symmetry": "Au", "allowed_in": "infrared", "gruneisen_parameter": 0.76, "slope_cm-1_per_GPa": 7.8, "kinetic_energy_and_motion": "N 95%"}, {"frequency_cm-1": 458, "symmetry": "Bg", "allowed_in": "Raman", "gruneisen_parameter": 0.74, "slope_cm-1_per_GPa": 7.7, "kinetic_energy_and_motion": "N 96%"}, {"frequency_cm-1": 464, "symmetry": "Au", "allowed_in": "infrared", "gruneisen_parameter": 0.34, "slope_cm-1_per_GPa": 3.6, "kinetic_energy_and_motion": "N 68%, Mo 32%"}, {"frequency_cm-1": 477, "symmetry": "Bu", "allowed_in": "infrared", "gruneisen_parameter": 0.3, "slope_cm-1_per_GPa": 3.3, "kinetic_energy_and_motion": "N 72%, Mo 27%"}, {"frequency_cm-1": 496, "symmetry": "Bg", "allowed_in": "Raman", "gruneisen_parameter": 0.8, "slope_cm-1_per_GPa": 9.1, "kinetic_energy_and_motion": "N 61%, Mo 39%"}, {"frequency_cm-1": 502, "symmetry": "Ag", "allowed_in": "Raman", "gruneisen_parameter": 0.94, "slope_cm-1_per_GPa": 10.8, "kinetic_energy_and_motion": "N 88%"}, {"frequency_cm-1": 514, "symmetry": "Au", "allowed_in": "infrared", "gruneisen_parameter": -0.34, "slope_cm-1_per_GPa": -4.0, "kinetic_energy_and_motion": "N 89%"}, {"frequency_cm-1": 545, "symmetry": "Ag", "allowed_in": "Raman", "gruneisen_parameter": 0.3, "slope_cm-1_per_GPa": 3.8, "kinetic_energy_and_motion": "N 85%"}, {"frequency_cm-1": 709, "symmetry": "Bu", "allowed_in": "infrared", "gruneisen_parameter": null, "slope_cm-1_per_GPa": null, "kinetic_energy_and_motion": "N 90%; stretches Mo–N"}, {"frequency_cm-1": 719, "symmetry": "Ag", "allowed_in": "Raman", "gruneisen_parameter": null, "slope_cm-1_per_GPa": null, "kinetic_energy_and_motion": "N 91%; stretches Mo–N"}, {"frequency_cm-1": 722, "symmetry": "Bg", "allowed_in": "Raman", "gruneisen_parameter": 0.3, "slope_cm-1_per_GPa": 5.0, "kinetic_energy_and_motion": "N 84%, Mo 15%; stretches Mo–N"}, {"frequency_cm-1": 727, "symmetry": "Bu", "allowed_in": "infrared", "gruneisen_parameter": 0.5, "slope_cm-1_per_GPa": 8.2, "kinetic_energy_and_motion": "N 82%, Mo 18%; stretches Mo–N"}, {"frequency_cm-1": 754, "symmetry": "Au", "allowed_in": "infrared", "gruneisen_parameter": 0.26, "slope_cm-1_per_GPa": 4.5, "kinetic_energy_and_motion": "N 87%; stretches Mo–N"}, {"frequency_cm-1": 768, "symmetry": "Ag", "allowed_in": "Raman", "gruneisen_parameter": 0.47, "slope_cm-1_per_GPa": 8.2, "kinetic_energy_and_motion": "N 84%, Mo 15%; stretches Mo–N"}, {"frequency_cm-1": 853, "symmetry": "Bg", "allowed_in": "Raman", "gruneisen_parameter": null, "slope_cm-1_per_GPa": null, "kinetic_energy_and_motion": "N 84%, Mo 15%; stretches Mo–N"}, {"frequency_cm-1": 881, "symmetry": "Au", "allowed_in": "infrared", "gruneisen_parameter": 0.11, "slope_cm-1_per_GPa": 2.3, "kinetic_energy_and_motion": "N 88%; stretches Mo–N"}, {"frequency_cm-1": 971, "symmetry": "Bu", "allowed_in": "infrared", "gruneisen_parameter": 0.21, "slope_cm-1_per_GPa": 4.8, "kinetic_energy_and_motion": "N 92%; stretches Mo–N"}, {"frequency_cm-1": 971, "symmetry": "Ag", "allowed_in": "Raman", "gruneisen_parameter": 0.19, "slope_cm-1_per_GPa": 4.2, "kinetic_energy_and_motion": "N 93%; stretches Mo–N"}, {"frequency_cm-1": 999, "symmetry": "Bg", "allowed_in": "Raman", "gruneisen_parameter": null, "slope_cm-1_per_GPa": null, "kinetic_energy_and_motion": "N 99%; stretches Mo–N"}, {"frequency_cm-1": 1000, "symmetry": "Au", "allowed_in": "infrared", "gruneisen_parameter": null, "slope_cm-1_per_GPa": null, "kinetic_energy_and_motion": "N 98%; stretches Mo–N"}], "bulk_modulus_GPa": 44, "percent_change_of_axes_for_1_percent_of_volume": {"a": 0.37, "b": 0.5, "c": 0.39}}, "structure": {"cell": {"a": 10.927, "b": 9.396, "c": 6.2, "beta": 110.74}, "sites": [["Y", "4e", 0, 0.0872, 0.25], ["Y", "4e", 0, 0.6981, 0.25], ["Mo", "8f", 0.2097, 0.4078, 0.2358], ["N", "8f", 0.1107, 0.1116, 0.6523], ["N", "8f", 0.1344, 0.2415, 0.1517], ["N", "8f", 0.1417, 0.4952, 0.4529]], "relaxed_in": "r²SCAN", "starting_structure": "a calculated one from the Materials Project"}, "ground_state": {"method": "r²SCAN", "program": "dft", "energy_above_hull_meV_per_atom": 0, "magnetic_order": "none"}, "notes_on_the_results": {"notes": ["The lines at 88, 96, 133, 244, 709, 719, 853, 999 and 1000 cm⁻¹ move too unevenly on the two sides to have a single slope. Squeezing and stretching give Grüneisen parameters of −0.84 and −4.42 at 88 cm⁻¹; 1.37 and −0.54 at 96 cm⁻¹; 0.43 and −1.18 at 133 cm⁻¹; 1.45 and 0.62 at 244 cm⁻¹; 0.02 and 0.25 at 709 cm⁻¹; −0.16 and 0.12 at 719 cm⁻¹; 0.12 and 0.30 at 853 cm⁻¹; −0.17 and 0.03 at 999 cm⁻¹; −0.17 and 0.02 at 1000 cm⁻¹. Any other figure for such a line is the mean of the two sides', and counts as no value.", "A separate calculation of its harmonic spectrum, by frozen waves, found no imaginary mode at its own wavevectors."]}, "run_times": {"this_property": ["r²SCAN relaxation in a fixed cell, 2 runs (20 atoms, 120 k-points): 31 s (3 steps) and 64 s (6 steps) on 4 vCPUs.", "r²SCAN relaxation in a fixed cell, 7 runs (20 atoms, 120 k-points): from 20 s to 31 s (both of those: 5 steps) on 16 vCPUs, summing to 2.8 min.", "r²SCAN DFPT Γ-point phonons with their ground state, 3 runs (20 atoms, 48 k-points): 41 to 46 s each on 16 vCPUs (AMD EPYC), summing to 2.2 min.", "Together these used 87 vCPU-minutes."]}}